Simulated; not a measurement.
{"formula": "CuGa4Al", "space_group": "I4/mcm", "property": "orbital make-up of the electronic states", "method": {"name": "r²SCAN, with Löwdin's projections of the states", "program": "our DFT code", "known_error": "In our tests on 61 crystals, our DFT code and VASP agreed within 0.05 eV on a centre and 1 point on a share nine times in ten, but another choice of orbitals often changes a share by 10 to 60% of itself, and typically moves a centre by 0.1 eV, or by 0.3 for an early metal's d and 0.7 for a metal's p."}, "notes": ["Our DFT code projects the states on free atoms' orbitals, made orthogonal by Löwdin's method, and our own script averages over energy, so counts and shares are approximate.", "A shell's centre is the mean energy of the middle 80% of its filled states, over all its element's atoms, and its marks are the means around their 10% and 90% points. Its count includes its share of the bonds, so a formally empty shell has one too.", "Energies are from the Fermi level, and states are counted down to −12 eV, or −17 for Ga 4s, Ga 4p and Al 3p. A shell may have gaps between its marks, so its centre is a mean and needn't be a level. Weight in a distant band can pull a mark far out, and the centre too.", "Densities of states are of both spins, and are converged to about 5%, except beside narrow peaks and in dips. Those at the Fermi level are averaged over about 0.1 eV, so beside a steep edge they take in its tail.", "The rest of the states lies in shells that aren't named, such as most elements' outer s, or in no orbital, as between the atoms. Most metals' empty p shells aren't projected on, so their neighbours' counts and shares take in part of that weight."], "values": {"filled_shells": {"Cu 3d": {"electrons_per_atom": 9.6, "centre_eV": -4.29, "lower_mark_eV": -5.2, "upper_mark_eV": -3.2}, "Ga 4s": {"electrons_per_atom": 1.2, "centre_eV": -5.98, "lower_mark_eV": -10.3, "upper_mark_eV": -1.3}, "Ga 4p": {"electrons_per_atom": 2.0, "centre_eV": -4.29, "lower_mark_eV": -9.3, "upper_mark_eV": -0.9}, "Al 3p": {"electrons_per_atom": 2.1, "centre_eV": -4.84, "lower_mark_eV": -9.4, "upper_mark_eV": -1.1}}, "states_at_the_fermi_level_per_eV_per_atom": 0.3, "mean_states_per_eV_per_atom_in_ranges_from_the_fermi_level": {"−1.5 to 0 eV": 0.3, "−0.3 to 0 eV": 0.27, "0 to 0.3 eV": 0.32, "0 to 1.5 eV": 0.35}, "shares_at_the_fermi_level_percent": {"Ga 4p": 47, "Ga 4s": 25, "Al 3p": 13, "Cu 3d": 6, "the rest": 10}, "states_at_the_fermi_level_per_eV_per_atom_of_its_element": {"Cu 3d": 0.11, "Ga 4s": 0.11, "Ga 4p": 0.21, "Al 3p": 0.24}}, "structure": {"cell": {"a": 6.253, "c": 10.068}, "sites": [["Cu", "4a", 0, 0, 0.25], ["Ga", "16l", 0.1498, 0.6498, 0.1387], ["Al", "4c", 0, 0, 0]], "relaxed_in": "r²SCAN", "starting_structure": "a calculated one from the Alexandria database"}, "ground_state": {"method": "r²SCAN", "program": "our DFT code", "energy_above_hull_meV_per_atom": 88, "magnetic_order": "none"}, "notes_on_the_results": {"notes": ["Within 1.5 eV of the Fermi level the density of states, per eV and atom and averaged over about 0.1 eV, is highest (0.40) at −1.25 eV. Within 1.5 eV of the Fermi level it is lowest (0.23) at −0.30 eV."]}, "run_times": {"this_property": ["Our DFT code, r²SCAN single point with density of states (12 atoms, 7×7×7 k-mesh, 13×13×13 k-mesh for the density of states): 18 s on 16 vCPUs (AMD EPYC)."]}}